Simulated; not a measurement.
{"material": "AlN with O on 6.25% of the anion sites and compensating vacancies on 2.08% of the cation sites, as a (0001) film at +1% biaxial strain", "wanted": "its permittivity, stiffness and piezoelectric constants", "series": ["AlN with 3 O on anion sites and 1 cation vacancy, in a cell of 48 formula units, as a film: the strain changes"], "method": "Plane-wave PAW DFT in our DFT code, at 0 K, in a neutral periodic cell of 48 formula units, Al47N45O3, with a smooth cutoff centred at 570 eV (510 in HSE06). Structures were searched with the learned potential PET-MAD, and relaxed on the forces of r²SCAN+rVV10. Vacancies and guest anions are on the lowest sites that a search of the stress-free phase found. The film is a bulk cell with no surfaces, whose plane is held at this strain from the same composition's stress-free wurtzite phase (positive is tensile). Its height is free. Values in r²SCAN, PBEsol and LDA are each relaxed again in that functional, on its own lattice. Gaps are between the last filled and the first empty level on four k-points that include Γ, after a search for lower electronic states, and HSE06's are on the r²SCAN+rVV10 structures. Optical permittivities and Born charges are by perturbation theory, on k-points that our DFT code refines. The ions' harmonic response, the stiffness and the Berry phases are by finite differences on the k-point (¼, ¼, ¼).", "definitions": "Permittivities are relative and at fixed strain, stiffnesses are at fixed field, and piezoelectric constants are the proper ones. All are those of one domain, with no part from moving walls, hopping defects or a change of phase. Axis 3 is c, from a cation to the anion that it bonds along c, and the tensors are averaged about it. d33f = e33/C33 and e31f = e31 − e33·C13/C33 are a clamped film's, kt² = e33²/(e33² + ε₀·ε33·C33), and the sound speed is the longitudinal one at open circuit. Stiffnesses are the slopes of the stress in the strained state, and C13 is that of σ3. The effective polar frequency is that at which one vibration with all the Born charges' strength would give the ions' part of the permittivity. The shifts are means along axis 3, for a field or a strain along it, and linearity is tested only there. Coordinations are Hoppe's effective ones.", "known_errors": ["Mean errors of r²SCAN+rVV10 against measurements at room temperature, with marks that were set beforehand: undoped wurtzites' stiffness, 5% on 15 values (mark 10%); undoped wurtzites' piezoelectric constants, 17% on 6 values (mark 20%); undoped wurtzites' static permittivity, 8% on 5 values (mark 15%); AlScN's stiffness, 5% on 14 values (mark 10%) and 8% on 6 changes with doping (mark 50%); AlScN's piezoelectric constants e, 10% on 11 values (mark 20%) and 22% on 2 changes with doping (mark 50%); AlScN's piezoelectric constants d, 13% on 7 values (mark 30%); d33 in wurtzite alloys other than AlScN, 57% on 4 values (mark 30%), which misses; their gain in d33, 37% on 6 changes with doping (mark 50%); AlN alloys' coupling, 36% on 7 values (mark 30%) and 65% on 2 changes with doping (mark 50%), which misses; AlN alloys' sound speed, 6% on 5 values (mark 7%) and 20% on 3 changes with doping (mark 50%); AlN alloys' static permittivity, 19% on 8 values (mark 20%); wurtzites' optical permittivity, 12% on 11 values (mark 10%) and 37% on 5 changes with doping (mark 50%), which misses.", "For AlN and its alloys alone, the sizes were off by these amounts: static permittivity −35 to +15% (9 values); constants e −13 to +24% (14 values); constants d −22 to +28% (9 values); coupling −4 to +94% (7 values); stiffness −16 to +14% (19 values); optical permittivity −6 to −3% (3 values).", "Most alloys' measured values are films' or resonators', and laboratories differ by up to about half, so that error may not all be the method's. Strained films, GaN's piezoelectric constants and hosts other than AlN, GaN and ZnO weren't checked against measurements.", "Against denser k-meshes, in three alloys, the semilocal permittivities, stiffnesses and e33 moved by 0.2% at most, and the shears' e by under 2%.", "In 8 polar cells VASP, along our DFT code's patterns of shifts, differed on average by 12.6% in the ions' part of ε33, 1.2% in e33 and 0.3% in C33.", "In 12 nitride alloys, the standard deviation between two or three quasi-random arrangements was 0 to 8% in e33, 1 to 12% in d33f and 0 to 5% in ε33."], "phases": {"wurtzite": {"static_permittivity_33": {"r²SCAN+rVV10": 9.45, "r²SCAN": 9.48, "PBEsol": 10.22, "LDA": 9.94}, "static_permittivity_11": {"r²SCAN+rVV10": 7.71, "r²SCAN": 7.73, "PBEsol": 8.19, "LDA": 8.0}, "optical_permittivity_33": {"r²SCAN+rVV10": 4.27, "r²SCAN": 4.25, "PBEsol": 4.65, "LDA": 4.55}, "optical_permittivity_11": {"r²SCAN+rVV10": 4.11, "r²SCAN": 4.1, "PBEsol": 4.45, "LDA": 4.37}, "e33_C_per_m2": {"r²SCAN+rVV10": 1.67, "r²SCAN": 1.62, "PBEsol": 1.76, "LDA": 1.82}, "e31_C_per_m2": {"r²SCAN+rVV10": -0.6, "r²SCAN": -0.58, "PBEsol": -0.65, "LDA": -0.68}, "e15_C_per_m2": {"r²SCAN+rVV10": -0.26, "r²SCAN": -0.24, "PBEsol": -0.28, "LDA": -0.3}, "d33f_pm_per_V": {"r²SCAN+rVV10": 4.95, "r²SCAN": 4.81, "PBEsol": 5.72, "LDA": 5.66}, "e31f_C_per_m2": {"r²SCAN+rVV10": -1.12, "r²SCAN": -1.07, "PBEsol": -1.25, "LDA": -1.3}, "thickness_coupling_kt2_percent": {"r²SCAN+rVV10": 9.0, "r²SCAN": 8.5, "PBEsol": 10.0, "LDA": 10.5}, "C33_GPa": {"r²SCAN+rVV10": 337, "r²SCAN": 337, "PBEsol": 307, "LDA": 321}, "C11_GPa": {"r²SCAN+rVV10": 373, "r²SCAN": 372, "PBEsol": 345, "LDA": 362}, "C12_GPa": {"r²SCAN+rVV10": 121, "r²SCAN": 118, "PBEsol": 117, "LDA": 124}, "C13_GPa": {"r²SCAN+rVV10": 105, "r²SCAN": 102, "PBEsol": 104, "LDA": 109}, "C44_GPa": {"r²SCAN+rVV10": 121, "r²SCAN": 121, "PBEsol": 110, "LDA": 115}, "sound_speed_along_c_km_per_s": {"r²SCAN+rVV10": 10.74, "r²SCAN": 10.73, "PBEsol": 10.35, "LDA": 10.49}, "gap_eV": {"r²SCAN+rVV10": 3.77, "r²SCAN": 3.77, "PBEsol": 3.08, "LDA": 3.36, "HSE06": 4.52}, "lattice_constants_A": {"r²SCAN+rVV10": [3.135, 4.932], "r²SCAN": [3.139, 4.94], "PBEsol": [3.145, 4.94], "LDA": [3.12, 4.901]}, "what_explains_them_in_r²SCAN+rVV10": {"c_over_a": 1.573, "mean_u": 0.3854, "least_and_most_buckling_of_a_column_A": [0.4, 0.6], "volume_per_cation_site_A3": 20.99, "density_g_per_cm3": 3.208, "by_element": {"Al": {"coordination": 4.0, "bond_A": 1.892, "bader_charge_e": 2.5, "born_charge_11_33_e": [2.53, 2.69], "shift_against_N_pm_per_MV_per_cm": 0.23, "shift_against_N_pm_per_percent_of_strain": 0.98}, "N": {"coordination": 4.0, "bond_A": 1.895, "bader_charge_e": -2.5, "born_charge_11_33_e": [-2.51, -2.64]}, "O": {"coordination": 3.0, "bond_A": 1.824, "bader_charge_e": -1.75, "born_charge_11_33_e": [-2.0, -2.55], "shift_against_N_pm_per_MV_per_cm": 0.02, "shift_against_N_pm_per_percent_of_strain": -0.37}}, "mean_stress_in_the_plane_GPa": 4.4, "vacancies'_and_guest_anions'_sites": [{"what": "cation vacancy", "bonded_sites": ["N", "O", "O", "O"]}, {"what": "O", "bonded_sites": ["Al", "Al", "Al", "vacancy"], "nearest_vacancy_A": 1.9}, {"what": "O", "bonded_sites": ["Al", "Al", "Al", "vacancy"], "nearest_vacancy_A": 1.9}, {"what": "O", "bonded_sites": ["Al", "Al", "Al", "vacancy"], "nearest_vacancy_A": 1.9}], "effective_polar_frequency_11_33_per_cm": [663, 586], "ions'_part_of_the_permittivity_33": {"linear": 5.18, "between fields of ±1 MV/cm": 5.18}, "with_the_ions_clamped": {"e33_C_per_m2": -0.37, "C33_GPa": 440}, "ions'_part_of_e33_C_per_m2": {"linear": 2.03, "between strains of ±0.5%": 2.04}}}}, "changes": {"from": "AlN with O on 6.25% of the anion sites and compensating vacancies on 2.08% of the cation sites, as a (0001) film at 0% biaxial strain", "the wurtzite phase's static permittivity along c": {"r²SCAN+rVV10": 0.26, "r²SCAN": 0.25, "PBEsol": 0.33, "LDA": 0.31, "methods_agree_on_the_sign": "yes"}, "the wurtzite phase's e33, in C/m²": {"r²SCAN+rVV10": 0.2, "r²SCAN": 0.19, "PBEsol": 0.21, "LDA": 0.21, "methods_agree_on_the_sign": "yes"}, "the wurtzite phase's d33 with its plane clamped, in pm/V": {"r²SCAN+rVV10": 0.91, "r²SCAN": 0.89, "PBEsol": 1.09, "LDA": 1.07, "methods_agree_on_the_sign": "yes"}, "the wurtzite phase's thickness coupling kt², in %": {"r²SCAN+rVV10": 2.2, "r²SCAN": 2.1, "PBEsol": 2.4, "LDA": 2.5, "methods_agree_on_the_sign": "yes"}, "the wurtzite phase's C33, in GPa": {"r²SCAN+rVV10": -28, "r²SCAN": -28, "PBEsol": -28, "LDA": -30, "methods_agree_on_the_sign": "yes"}}, "r²SCAN+rVV10_structure_of_the_wurtzite_phase": {"cell_A": [[9.405, 0.0, 0.0], [0.0, 10.86, 0.0], [0.0, 0.0, 9.864]], "fractional_positions": {"Al": "0.0000 0.0002 0.9997; 0.1668 0.2497 0.0001; 0.0000 0.1664 0.2499; 0.1664 0.4168 0.2496; 0.0000 0.0000 0.5010; 0.1662 0.2504 0.5004; 0.0000 0.1669 0.7504; 0.1657 0.4170 0.7507; 0.0000 0.5008 0.0001; 0.1682 0.7509 0.9992; 0.0000 0.6673 0.2493; 0.1664 0.9169 0.2507; 0.0000 0.5004 0.4997; 0.1668 0.7501 0.4995; 0.0000 0.6684 0.7499; 0.1662 0.9178 0.7507; 0.3373 0.9980 0.0014; 0.5000 0.2481 0.9994; 0.3328 0.1669 0.2509; 0.5000 0.4164 0.2496; 0.3326 0.0005 0.4987; 0.5000 0.2499 0.4995; 0.3315 0.1673 0.7503; 0.5000 0.4147 0.7500; 0.3339 0.4999 0.9998; 0.5000 0.7539 0.0012; 0.3333 0.6661 0.2508; 0.5000 0.9166 0.2451; 0.3331 0.4994 0.5003; 0.5000 0.7490 0.4987; 0.3335 0.6644 0.7502; 0.6627 0.9980 0.0014; 0.8332 0.2497 0.0001; 0.6672 0.1669 0.2509; 0.8336 0.4168 0.2496; 0.6674 0.0005 0.4987; 0.8338 0.2504 0.5004; 0.6685 0.1673 0.7503; 0.8343 0.4170 0.7507; 0.6661 0.4999 0.9998; 0.8318 0.7509 0.9992; 0.6666 0.6661 0.2508; 0.8336 0.9169 0.2507; 0.6670 0.4994 0.5003; 0.8332 0.7501 0.4995; 0.6665 0.6644 0.7502; 0.8339 0.9178 0.7507", "N": "0.0000 0.9997 0.1924; 0.1665 0.2503 0.1926; 0.0000 0.1664 0.4427; 0.1663 0.4168 0.4422; 0.0000 0.9998 0.6933; 0.1657 0.2513 0.6928; 0.0000 0.1669 0.9426; 0.1665 0.4169 0.9429; 0.0000 0.5007 0.1925; 0.1671 0.7501 0.1921; 0.0000 0.6671 0.4426; 0.1664 0.9163 0.4435; 0.0000 0.5020 0.6924; 0.1699 0.7517 0.6922; 0.0000 0.6680 0.9419; 0.1677 0.9178 0.9413; 0.3308 0.0014 0.1967; 0.5000 0.2496 0.1923; 0.3333 0.1673 0.4436; 0.5000 0.4165 0.4427; 0.5000 0.2461 0.6921; 0.3326 0.1654 0.9411; 0.5000 0.4153 0.9422; 0.3332 0.4997 0.1924; 0.5000 0.7472 0.1965; 0.3327 0.6663 0.4436; 0.5000 0.9165 0.4474; 0.3328 0.4980 0.6928; 0.3348 0.6665 0.9409; 0.5000 0.9166 0.9620; 0.6692 0.0014 0.1967; 0.8335 0.2503 0.1926; 0.6666 0.1672 0.4436; 0.8337 0.4168 0.4422; 0.8343 0.2513 0.6928; 0.6674 0.1654 0.9411; 0.8335 0.4169 0.9429; 0.6668 0.4997 0.1924; 0.8329 0.7501 0.1920; 0.6673 0.6663 0.4436; 0.8336 0.9163 0.4435; 0.6672 0.4980 0.6928; 0.8301 0.7518 0.6922; 0.6651 0.6665 0.9409; 0.8323 0.9178 0.9413", "O": "0.3086 0.0127 0.6824; 0.5000 0.7241 0.6823; 0.6914 0.0127 0.6824"}}, "run_times": ["one phase's search with PET-MAD, and its r²SCAN+rVV10 relaxations in our DFT code, 2 runs (95 atoms): 491 to 1,293 s each on 8 vCPUs (AMD EPYC).", "one phase's r²SCAN+rVV10 relaxations in our DFT code as a clamped film, with starts and steps from PET-MAD (95 atoms): 86 s on 8 vCPUs (Intel Xeon).", "r²SCAN+rVV10 relaxations and responses to fields and strains, for 1 phase, in our DFT code (95 atoms): 828 s on 16 vCPUs (AMD EPYC).", "the phases relaxed again in r²SCAN, in our DFT code, with steps from PET-MAD (95 atoms): 58 s on 8 vCPUs (Intel Xeon).", "r²SCAN relaxations and responses to fields and strains, for 1 phase, in our DFT code (95 atoms): 323 s on 16 vCPUs (AMD EPYC).", "the phases relaxed again in PBEsol, in our DFT code, with steps from PET-MAD (95 atoms): 44 s on 8 vCPUs (Intel Xeon).", "PBEsol relaxations and responses to fields and strains, for 1 phase, in our DFT code (95 atoms): 317 s on 16 vCPUs (AMD EPYC).", "the phases relaxed again in LDA, in our DFT code, with steps from PET-MAD (95 atoms): 47 s on 8 vCPUs (Intel Xeon).", "LDA relaxations and responses to fields and strains, for 1 phase, in our DFT code (95 atoms): 361 s on 16 vCPUs (Intel Xeon).", "HSE06 single points in our DFT code, with a search for lower electronic states (95 atoms): 10 s on one H100."]}